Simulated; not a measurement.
{"formula": "Ag7TaS6", "space_group": "Pc", "property": "point defect", "of": {"defect": "Fe on Ta's site"}, "method": {"name": "r²SCAN supercell at one k-point, searched from several starting structures in PBEsol, corrected for its size, and set against HSE06's band edges", "program": "VASP 6.6.1, with our DFT code for the band edges and the permittivity, and pydefect 0.10.1 for the correction", "known_error": "Twenty-nine levels of Ti to Cu, nearly all in tetrahedral semiconductors, were 0.2 eV from measured ones on average, but both in gaps of over 3.5 eV were 0.8 too high; formation energies were 0.5 eV off for Schottky and Frenkel pairs, nearly all in halides, and a like calculation of neutral oxygen vacancies was 0.8 eV off."}, "notes": ["Where Fe has a partly filled d or f shell, its levels are less sure, since r²SCAN misplaces such a shell.", "The remaining notes are on the crystal's structure and ground state.", "r²SCAN puts Cu's and Ag's filled d levels too high, so such a compound's gap is typically 0.6 to 1.1 eV too narrow, and can close."], "caution": "Some of these results are doubtful; see the notes after them.", "structure": {"cell": {"a": 7.75, "b": 7.264, "c": 13.249, "beta": 126.58}, "sites": [["Ag", "2a", 0, 0.0147, 0], ["Ag", "2a", 0.0302, 0.4277, 0.9606], ["Ag", "2a", 0.2802, 0.4695, 0.7588], ["Ag", "2a", 0.4436, 0.1406, 0.9361], ["Ag", "2a", 0.6183, 0.2134, 0.7972], ["Ag", "2a", 0.8293, 0.344, 0.5662], ["Ag", "2a", 0.9599, 0.0347, 0.1987], ["Ta", "2a", 0.5727, 0.2479, 0.2615], ["S", "2a", 0.4624, 0.2341, 0.3892], ["S", "2a", 0.4212, 0.0115, 0.1198], ["S", "2a", 0.443, 0.4931, 0.6381], ["S", "2a", 0.8188, 0.273, 0.0325], ["S", "2a", 0.9391, 0.2471, 0.3629], ["S", "2a", 1.0669, 0.2691, 0.7964]], "relaxed_in": "r²SCAN", "starting_structure": "a measured one from the Crystallography Open Database"}, "values": {"host_band_gap_eV": 1.69, "stable_charges": [1, 0, -1, -2], "transition_levels": [{"charges": "+1/0", "above_valence_band_eV": 0.37, "below_conduction_band_eV": 1.32}, {"charges": "0/-1", "above_valence_band_eV": 0.63, "below_conduction_band_eV": 1.06}, {"charges": "-1/-2", "above_valence_band_eV": 1.04, "below_conduction_band_eV": 0.65}], "formation_energy_with_fermi_level_at_valence_band_top_eV": {"+1": 0.71, "0": 1.08, "-1": 1.72, "-2": 2.76, "-3": 5.32}, "formation_energy_with_fermi_level_in_mid_gap_eV": 0.87, "growth_for_these_energies": {"favours_the_defect": "most", "chemical_potentials_from_elements_at_0_K_eV": {"Fe": -1.53, "Ta": -3.95}, "in_equilibrium_with": ["the phases into which the crystal would decompose, in its place", "solid Ag₂S from the Materials Project", "solid Ag₃TaS₄ (structure by analogy)", "solid AgS₂ (structure by analogy)", "solid AgFeS₂ from the Materials Project"]}, "unpaired_electrons": {"+1": 2, "0": 3, "-1": 4, "-2": 5}, "capture_of_a_carrier": {"charge_before": -2, "captures": "hole", "zero_phonon_line_eV": 1.04, "relaxation_energy_eV": 0.14, "mean_phonon_energy_meV": null, "huang_rhys_factor": null, "classical_barrier_to_nonradiative_capture_eV": null, "emission_peak_if_radiative_eV": 0.9, "emission_width_at_300_K_eV": 0.2}}, "ground_state": {"method": "r²SCAN", "program": "our DFT code", "energy_above_hull_meV_per_atom": 8, "magnetic_order": "none"}, "notes_on_the_results": {"notes": ["Charges from +1 to −3 were calculated, in a supercell of 56 atoms whose images lie 10.6 Å apart. There, at one mean-value k-point, away from Γ, VASP relaxed 29 defect structures with PBEsol, and then, with r²SCAN, the best at each charge that the defect held. A relaxation stops, often at its first step in the second functional, once it is predicted to gain under 4 meV more in the first or 8 meV in the second, and that gain is counted. One that runs out of steps may have up to 50 meV left. The size correction (after Kumagai and Oba) uses a static permittivity taken as 12.2 to 17.5 by axis. In our DFT code's perturbation theory with r²SCAN a polar vibration is too near zero in frequency to fix the permittivity, and that vibration is taken as real and very soft.", "Aligned by the mean electrostatic potential, HSE06's valence-band top lies 0.45 eV below r²SCAN's, and its conduction-band bottom 0.15 eV above r²SCAN's, whose gap is 1.09 eV with the supercell's settings. These values leave out spin–orbit coupling, which hardly changes the ground state's gap. Unless it is said below, a deep level stays put while those edges move, so its depth changes by that edge's shift.", "At a charge of −2, with five unpaired electrons and 82% of the atoms' spin on one Fe, it has 4 S at 2.28 Å, where Ta had 4 S at 2.30 Å, and one Ag atom has moved 0.9 Å towards the defect's site. At a charge of −1, with four unpaired electrons and 86% of the atoms' spin on one Fe, it has 4 S at 2.25 Å, where Ta had 4 S at 2.30 Å. At a charge of 0, with three unpaired electrons and 86% of the atoms' spin on one Fe, it has 4 S at 2.20 Å, where Ta had 4 S at 2.30 Å. At a charge of +1, with two unpaired electrons and 80% of the atoms' spin on one Fe, it has 4 S at 2.15 Å, where Ta had 4 S at 2.30 Å.", "These energies put the crystal 8 meV per atom above its competing phases of other formulas, which is within the functional's error, so it is taken as level with them, which narrows the chemical potentials' range or fixes them.", "At a charge of −2 the defect can capture a hole from the valence-band top, which frees 1.04 eV. The atoms then move, by 14.8 amu^½ Å in mass-weighted distance, and give 0.14 eV to phonons, so the emission peaks at 0.90 eV. Of that relaxation, 0.11 eV is the correction for the cell's size, mostly for the ions' polarisation beyond it. The motion and its forces are only those within the cell. They relax too little within the cell for the phonons' energy to be told from noise, but by a classical estimate the band is 0.20 eV wide at half its height at 300 K. As it came, that energy is 30 meV, for a Huang–Rhys factor of 4.7, which is only for information. The two states' parabolas cross 1.4 eV up, which is the classical barrier to capture without light. Any error in HSE06's gap passes into these energies. This isn't the light of a transition within Fe's own d or f shells, which wasn't calculated. With so little relaxation the barrier can't be told from noise either. In our tests in GaN, this method's emission peaks were 0.15 to 0.9 eV too low.", "With the Fermi level less than 0.31 eV below the conduction-band bottom its energy is below zero, so it would form until it had pushed the Fermi level back.", "The level (+1/0) lies inside r²SCAN's own valence band, and would leave the gap if it moved with that edge to HSE06's. Only the nearest neighbours are listed, so longer bonds may be left out.", "The remaining notes are on the crystal's structure and ground state.", "The crystal's relaxation moved far from the starting structure.", "Learned potentials relaxed some other structures of this formula and put them higher, and DFT didn't calculate them, so one may still be lower."]}, "run_times": {"this_property": ["Our DFT code, r²SCAN single point (28 atoms, 18 k-points): 32 s on 4 vCPUs (AMD EPYC).", "Our DFT code, HSE06 single point with band energies (28 atoms, 24 k-points, bands at 3 k-points): 7.0 min on 32 vCPUs (AMD EPYC).", "Our DFT code, r²SCAN single point with band energies (28 atoms, 32 k-points, bands at 4 k-points): 16 s on 16 vCPUs (AMD EPYC).", "Our DFT code, r²SCAN DFPT Γ-point phonons, permittivity and Born charges with their ground state (28 atoms, 36 k-points, further k-points of its own for the field's response): 8.7 min on 16 vCPUs (AMD EPYC).", "Our DFT code, r²SCAN DFPT Γ-point phonons with their ground state (28 atoms, 150 k-points): 22 min on 16 vCPUs (AMD EPYC).", "pydefect, finite-size charge corrections, 30 runs: 1 to 4 s each on 4 vCPUs (AMD EPYC), summing to 73 s.", "Its runs, timed or not, include those on the perfect crystal, and any on an element, but not those behind its hull of competing phases."]}}